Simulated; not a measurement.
{"formula": "Si", "crystal": "Si", "space_group": "Fd-3m", "property": "how much a point defect lowers the lattice thermal conductivity", "of": {"defect": "Pt between the atoms", "charge": 0, "unpaired_electrons": 0, "masses_amu": {"Pt": 195.1}, "1e20_per_cm3_as_percent_of_the_atoms": 0.2}, "series": ["Defects between the atoms in Si, at a charge of 0, as scatterers of heat", "Pt between the atoms in Si, at each charge, as a scatterer of heat", "Pt between the atoms in different crystals, at a charge of 0, as a scatterer of heat"], "method": {"programs": "VASP 6.6.1 for the forces, phono3py 4.13 for three-phonon scattering and the Boltzmann equation, FourPhonon 1.3 for four-phonon scattering, and our own scripts for the sum over the three lowest branches, isotope scattering (by Tamura's formula), relaxations, force constants and T-matrix", "steps": ["The defect's spin and starting structure were taken from a separate search of ours in VASP, among several structures. By that search's energies in r²SCAN, set against HSE06's band edges, this is its stable charge for Fermi levels from 0 to 1.14 eV above the valence-band top, in a gap of 1.14 eV.", "It was relaxed in r²SCAN in supercells of 64 and 216 sites, and from r²SCAN's structure in HSE06 and in PBEsol in 64, each at that method's own lattice constants. Since one k-point can distort a defect in the small supercell, r²SCAN relaxed it there with 4 symmetric ones, and the force that one alone then leaves was taken out of the other two methods' first relaxations. Its distances and stretching constants are given for the large supercell in r²SCAN, and for the small one in the other two.", "In each of those, force constants were calculated for the guest and its first neighbours, and for any far-moved or spin-bearing atoms and their neighbours, by moves of ±0.02 Å, with symmetry used for equivalent atoms. In r²SCAN's small supercell that was done for the nearest 15 atoms, out to about the second neighbours, and every method takes the outer ones' part from there. HSE06 and PBEsol take the change from the small supercell to the large one from r²SCAN. Further out, to about 11 Å, the change in the force constants comes from the defect's strain and the pure crystal's third-order constants.", "Each phonon's rate of scattering is the T-matrix's, which holds to all orders for one defect in an endless crystal (after Mingo and others, 2010). It's averaged over the defect's orientations, multiplied by the concentration, and added to the phonon's other rates. A rate that is given for a frequency is a weighted mean over the phonons within about 12% of it, each scaled to it as the fourth power (or within about 20% and as the square, for the pure crystal's). So near a sharp resonance it can be far from the rate at that very frequency. Mass and bonds interfere, so their separate parts don't add up to the whole. A resonance here is a frequency at which one scattering channel's phase shift rises through an odd multiple of π/2, where that channel scatters as strongly as it can. It may be sharp or very broad, and is counted only if the shift goes on by at least 0.1π before it falls back. The shifts are found with the crystal's spectrum smoothed over about 0.2% of its highest frequency, so a resonance that needs a sharper feature of that spectrum, such as a flat band's edge, isn't counted. In 200 tests on coarser grids of frequencies and wavevectors, 96% gave the same result within 3%. In the others the lowest resonance moved by up to 60%, or was found on only one grid.", "The pure crystal was relaxed in each method, at 0 K and with no thermal expansion. HSE06's was relaxed in r²SCAN with the hybrid's change in the forces and stress added, as found in a supercell of 64 atoms.", "Its harmonic force constants come from moving each atom by ±0.02 Å, in r²SCAN in a supercell of 216 atoms. HSE06's and PBEsol's are those, plus the method's own difference from r²SCAN in 64 atoms. Each supercell has one k-point, away from Γ, and a cutoff of 420 eV.", "Its third- and fourth-order constants were fitted to the forces in small, randomly shaken supercells, in r²SCAN and in PBEsol. HSE06 has no fit of its own. It takes r²SCAN's, with the third order multiplied by 1.02, the ratio of the two methods' cubic forces in one shaken supercell.", "The conductivity is the lattice's alone, with three-phonon, four-phonon and natural isotope scattering, and is a mean over directions unless one is named. Relaxation times were summed over a mesh of 29,791 wavevectors, except in the three lowest branches, which our own script summed over 6,000 distinct ones that crowd towards Γ. There the three- and four-phonon rates are interpolated, with the three-phonon ones near Γ calculated on meshes two and four times as fine. For longer waves than were calculated, both are taken to fall as the square of the frequency. What the full solution of the Boltzmann equation adds to the relaxation times' result was taken from a mesh of 9,261 wavevectors, and the tunnelling between branches was added."], "known_error": "This method missed our pass mark against measurements at 300 K. For 11 impurities that give few free carriers, r²SCAN's added thermal resistivity is typically off by a factor of 1.6, either way, where the mark was 1.5. The worst three are off by 2.5 to 3, and the conductivity itself typically by 22%. Of 21 pairs of their samples that differ clearly, 15 are in the right order. A twelfth impurity gave no result. No interstitial is in that check. The change in the force constants is cut off beyond the nearest atoms, in every method alike. Against r²SCAN's own forces for a frozen sound wave, on ten dopants, that put the bonds' part of the scattering off by about 10% in the middle of the acoustic band, and by a typical factor of 1.5 (2.7 at worst) at the lowest frequencies tested, either way. Against published calculations of 12 defects, r²SCAN's added resistivity is within 40% for nine. For three shallow dopants it's about two to four times smaller than theirs, which we haven't explained."}, "results": {"r²SCAN": {"mean_conductivity_at_300_K_W_per_m_K": {"pure": 159, "1e17 per cm³": 157, "1e18 per cm³": 147, "1e19 per cm³": 113, "1e20 per cm³": 47.5, "1e21 per cm³": 10.8}, "defects_per_cm3_that_lower_it_by": {"a tenth": 1.6e+18, "half": 3.4e+19}, "with_1e20_defects_per_cm3": {"fall_at_300_K_percent": 70, "added_thermal_resistivity_at_300_K_m_K_per_kW": 15, "conductivity_at_300_K_with_part_of_the_scattering_W_per_m_K": {"the change of the bonds alone, as if the guest had no mass": 90.1}, "other_conductivities_W_per_m_K": {"at 200 K": {"pure": 285, "with_defects": 57.9}, "at 400 K": {"pure": 110, "with_defects": 40.8}, "at 600 K": {"pure": 67.1, "with_defects": 31.7}, "with boundaries that limit free paths to 20 nm, at 300 K": {"pure": 17.9, "with_defects": 12.6}, "with boundaries that limit free paths to 100 nm, at 300 K": {"pure": 46.2, "with_defects": 22.7}, "with boundaries that limit free paths to 1000 nm, at 300 K": {"pure": 95.0, "with_defects": 31.8}}, "below_which_half_of_the_heat_is_carried_by_relaxation_times_at_300_K": {"frequency_THz": {"pure": 3.1}, "free_path_nm": {"pure": 370}}, "mean_scattering_rates_of_phonons_at_300_K_per_ns": {"1 THz": {"by_the_defects": 1.5, "by_their_bonds_alone": 0.032, "in_the_pure_crystal": 0.95}, "1.5 THz": {"by_the_defects": 22, "by_their_bonds_alone": 0.18, "in_the_pure_crystal": 2.5}, "2 THz": {"by_the_defects": 600, "by_their_bonds_alone": 0.74, "in_the_pure_crystal": 5.5}, "3 THz": {"by_the_defects": 47, "by_their_bonds_alone": 74, "in_the_pure_crystal": 14}, "4 THz": {"by_the_defects": 100, "by_their_bonds_alone": 94, "in_the_pure_crystal": 41}, "6 THz": {"by_their_bonds_alone": 170, "in_the_pure_crystal": 53}}}, "lowest_resonance": {"frequency_THz": 0.47}, "the_guest's_neighbours": [{"to": "6 Si", "distance_Å": 2.4, "stretching_constant_eV_per_Å2": 6.0}], "principal_stiffnesses_against_moving_that_atom_alone_eV_per_Å2": {"Pt": [0.9, 11.4, 11.4]}}, "HSE06": {"mean_conductivity_at_300_K_W_per_m_K": {"pure": 167, "1e17 per cm³": 165, "1e18 per cm³": 154, "1e19 per cm³": 118, "1e20 per cm³": 50.6, "1e21 per cm³": 11.7}, "defects_per_cm3_that_lower_it_by": {"a tenth": 1.5e+18, "half": 3.3e+19}, "with_1e20_defects_per_cm3": {"fall_at_300_K_percent": 70, "added_thermal_resistivity_at_300_K_m_K_per_kW": 14, "conductivity_at_300_K_with_part_of_the_scattering_W_per_m_K": {"the change of the bonds alone, as if the guest had no mass": 91.5}, "other_conductivities_W_per_m_K": {"at 200 K": {"pure": 302, "with_defects": 62.7}, "at 400 K": {"pure": 116, "with_defects": 43.2}, "at 600 K": {"pure": 70.9, "with_defects": 33.4}, "with boundaries that limit free paths to 20 nm, at 300 K": {"pure": 18.1, "with_defects": 12.7}, "with boundaries that limit free paths to 100 nm, at 300 K": {"pure": 46.6, "with_defects": 23.0}, "with boundaries that limit free paths to 1000 nm, at 300 K": {"pure": 97.0, "with_defects": 32.3}}, "below_which_half_of_the_heat_is_carried_by_relaxation_times_at_300_K": {"frequency_THz": {"pure": 3.0}, "free_path_nm": {"pure": 440}}, "mean_scattering_rates_of_phonons_at_300_K_per_ns": {"1 THz": {"by_the_defects": 1.5, "by_their_bonds_alone": 0.032, "in_the_pure_crystal": 0.88}, "1.5 THz": {"by_the_defects": 23, "by_their_bonds_alone": 0.21, "in_the_pure_crystal": 2.3}, "2 THz": {"by_the_defects": 620, "by_their_bonds_alone": 9.0, "in_the_pure_crystal": 5.0}, "3 THz": {"by_the_defects": 51, "by_their_bonds_alone": 21, "in_the_pure_crystal": 13}, "4 THz": {"by_the_defects": 100, "by_their_bonds_alone": 90, "in_the_pure_crystal": 39}, "6 THz": {"by_their_bonds_alone": 170, "in_the_pure_crystal": 56}}}, "lowest_resonance": {"frequency_THz": 0.32}, "the_guest's_neighbours": [{"to": "6 Si", "distance_Å": 2.4, "stretching_constant_eV_per_Å2": 6.0}], "principal_stiffnesses_against_moving_that_atom_alone_eV_per_Å2": {"Pt": [0.8, 11.0, 11.0]}}, "PBEsol": {"mean_conductivity_at_300_K_W_per_m_K": {"pure": 127, "1e17 per cm³": 124, "1e18 per cm³": 115, "1e19 per cm³": 84.1, "1e20 per cm³": 35.5, "1e21 per cm³": 9.21}, "defects_per_cm3_that_lower_it_by": {"a tenth": 1e+18, "half": 2.6e+19}, "with_1e20_defects_per_cm3": {"fall_at_300_K_percent": 72, "added_thermal_resistivity_at_300_K_m_K_per_kW": 20, "conductivity_at_300_K_with_part_of_the_scattering_W_per_m_K": {"the change of the bonds alone, as if the guest had no mass": 79.0}, "other_conductivities_W_per_m_K": {"at 200 K": {"pure": 231, "with_defects": 44.4}, "at 400 K": {"pure": 87.3, "with_defects": 30.1}, "at 600 K": {"pure": 52.9, "with_defects": 23.2}, "with boundaries that limit free paths to 20 nm, at 300 K": {"pure": 15.3, "with_defects": 10.7}, "with boundaries that limit free paths to 100 nm, at 300 K": {"pure": 36.2, "with_defects": 18.2}, "with boundaries that limit free paths to 1000 nm, at 300 K": {"pure": 73.1, "with_defects": 24.6}}, "below_which_half_of_the_heat_is_carried_by_relaxation_times_at_300_K": {"frequency_THz": {"pure": 2.6}, "free_path_nm": {"pure": 540}}, "mean_scattering_rates_of_phonons_at_300_K_per_ns": {"1 THz": {"in_the_pure_crystal": 1.1}, "1.5 THz": {"in_the_pure_crystal": 2.8}, "2 THz": {"in_the_pure_crystal": 6.3}, "3 THz": {"in_the_pure_crystal": 21}, "6 THz": {"in_the_pure_crystal": 84}}}, "the_guest's_neighbours": [{"to": "3 Si", "distance_Å": 2.39, "stretching_constant_eV_per_Å2": 6.4}, {"to": "3 Si", "distance_Å": 2.44, "stretching_constant_eV_per_Å2": 5.3}, {"to": "1 Si", "distance_Å": 3.07, "stretching_constant_eV_per_Å2": 0.1}], "principal_stiffnesses_against_moving_that_atom_alone_eV_per_Å2": {"Pt": [1.7, 11.2, 11.2]}}}, "structure": {"host": {"cell_in_Å": {"r²SCAN": {"a": 5.44}, "HSE06": {"a": 5.432}, "PBEsol": {"a": 5.436}}, "sites_in_r²SCAN": [["Si", "8a", 0.125, 0.125, 0.125]], "origin_choice": 2, "starting_structure": "a measured one from the Crystallography Open Database"}, "the_guest's_place_in_r²SCAN_as_fractions_of_the_cell": [0.75, 0.5, 0.75], "nearby_atoms_in_r²SCAN_in_Å_from_the_guest_with_x_along_a_and_y_in_the_plane_of_a_and_b": [["Pt", 0.0, 0.0, 0.0], ["Si", 2.18, 0.72, -0.72], ["Si", -0.72, -2.18, -0.72], ["Si", -0.72, 0.72, 2.17], ["Si", 0.72, 2.18, 0.72], ["Si", 0.72, -0.72, -2.17], ["Si", -2.18, -0.72, 0.72], ["Si", 2.02, -2.02, 2.01], ["Si", -2.02, 2.02, -2.01], ["Si", 3.44, -0.68, 0.68], ["Si", 0.68, -0.68, 3.44], ["Si", 0.68, -3.44, 0.68], ["Si", -0.68, 0.68, -3.44], ["Si", -0.68, 3.44, -0.68], ["Si", -3.44, 0.68, -0.68]]}, "notes": {"on all the methods": ["These values are for this defect alone, spread at random, with no clusters or precipitates. The higher concentrations may be far more than the crystal can dissolve.", "Spin–orbit coupling is left out.", "In r²SCAN, the added resistivity at 1e20 per cm³ changes by 1.8% without the finest mesh of wavevectors, by relaxation times, and by 0.64% if the second neighbours' own force constants come from the strain alone.", "In the small supercell, one k-point leaves a force of up to 0.15 eV/Å in r²SCAN on the structure that was relaxed with several. So the defect feels its periodic images strongly there, and the other methods' differences from r²SCAN are less sure.", "The pure crystal's own force constants and scattering rates were calculated once beforehand, in 83 core-hours, which the runs below leave out."], "on r²SCAN": ["The guest is held so loosely that it would move by 0.38 Å (root mean square) along its softest direction at 300 K, against 0.07 Å in the pure crystal. Harmonic force constants describe that poorly, so these values are rough.", "Left free, it lost some of the symmetry of r²SCAN's structure in the small supercell, but gained only 1 meV by that. The single k-point lacks that symmetry too and is the likely cause, so it was relaxed again with the symmetry held, and that is the structure used."], "on HSE06": ["The guest is held so loosely that it would move by 0.56 Å (root mean square) along its softest direction at 300 K, against 0.07 Å in the pure crystal. Harmonic force constants describe that poorly, so these values are rough.", "Left free, it lost some of the symmetry of r²SCAN's structure in the small supercell, but gained only 1 meV by that. The single k-point lacks that symmetry too and is the likely cause, so it was relaxed again with the symmetry held, and that is the structure used."], "on PBEsol": ["The guest is held so loosely that it would move by 0.24 Å (root mean square) along its softest direction at 300 K, against 0.08 Å in the pure crystal. Harmonic force constants describe that poorly, so these values are rough.", "Relaxed with one k-point, it left r²SCAN's structure. So it was relaxed again with 4 symmetric ones, from both structures. The lower result is used, or that from r²SCAN's if they lie within 3 meV. That structure still differs from r²SCAN's."]}, "run_times": ["r²SCAN relaxation in VASP, 6 runs (65 to 217 atoms): 86 to 1,339 s each on 32 vCPUs (AMD EPYC, Intel Xeon).", "r²SCAN relaxation in VASP (65 atoms): 39 s on 16 vCPUs (AMD EPYC).", "r²SCAN force constants in VASP (65 atoms): 687 s on 16 vCPUs (Intel Xeon).", "the change in the force constants, and the supercell's stability, 7 runs: 1 to 2 s each on 4 vCPUs (AMD EPYC, Intel Xeon).", "r²SCAN force constants in VASP, 3 runs (217 atoms): 1,247 to 2,051 s each on 32 vCPUs (AMD EPYC).", "the change in the force constants, matched between the supercells, 3 runs: 1 to 2 s each on 4 vCPUs (Intel Xeon).", "the T-matrix, and the Boltzmann equation in phono3py, 3 runs: 275 to 382 s each on 16 vCPUs (AMD EPYC, Intel Xeon).", "the scattering's phase shifts, for any resonances, 3 runs: 50 to 94 s each on 16 vCPUs (AMD EPYC, Intel Xeon).", "HSE06 relaxation in VASP, 3 runs (65 atoms): 288 to 1,549 s each on 16 vCPUs (AMD EPYC, Intel Xeon).", "HSE06 force constants in VASP (65 atoms): 1,230 s on 16 vCPUs (AMD EPYC).", "PBEsol relaxation in VASP, 4 runs (65 atoms): 26 to 221 s each on 16 vCPUs (AMD EPYC, Intel Xeon).", "PBEsol force constants in VASP, 4 runs (65 atoms): 156 to 361 s each on 16 vCPUs (AMD EPYC, Intel Xeon).", "PBEsol relaxation in VASP, 2 runs (65 atoms): 197 to 335 s each on 32 vCPUs (AMD EPYC)."]}